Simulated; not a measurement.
{"film": "organosilicate glass (SiCOH) with two methyl groups to three Si", "guest": "Ni", "charge": "+1", "method": "Plane-wave PAW DFT in our DFT code, at Γ, in fixed periodic cells with one added atom of the guest. Many starts were proposed by a learned potential, and r²SCAN found every structure here, with a cutoff of 330 eV, coarse grids and a held total spin. Energies are single points at those structures, with a free spin and the program's search for lower electronic states, in r²SCAN, r²SCAN+rVV10 and PBEsol at 570 eV, and in HSE06 and DD-PBE0 at 510 eV. (The cutoffs are smooth, and the program's warnings quote their upper ends, 10% higher.) Another method may prefer another site, spin or path than r²SCAN's. DD-PBE0 is PBE0 with 1/ε∞ of exact exchange, here 0.48. A full shell with a wide gap was tested for a magnetic state only in r²SCAN. There is no spin–orbit coupling, and no thermal or zero-point term. A cell's highest filled and lowest empty Kohn–Sham levels are given where they lie at the guest, shifted for its images, which can put them outside the gap.", "cells": "The film is modelled by 5 periodic cells, with no surface, which were chosen from 12 for a low energy and a wide gap. Each was built from chosen groups, with no dangling bond, by Wooten, Winer and Weaire's bond switching on our own rough springs, at a chosen 1.45 g/cm³, so its chemistry is assumed, and a deposited film has more defects. The learned potential PET-MAD-S 1.6 then relaxed each, with or without a brief anneal, and kept whichever of 50 or more local disturbances lowered it, and r²SCAN+rVV10 relaxed it to zero stress. This record uses 4 of them.", "check_against_measurements": "This film and charge haven't been checked. In the method's main check, which it missed, singly charged ions' barriers in SiO₂ and As₂Se₃ were about a quarter too low. Six looser comparisons were from 56% too low to 31% too high, and four disputed or doubtful measurements were missed by factors of 2 to 9.", "known_errors": "Cells' barriers scatter by a median 21% of their mean. A missed chain leaves a barrier too high, and a missed site too low. Searched twice as hard from another seed, 11 barriers under 2.8 eV moved by a mean of 7% (37% at worst). Higher ones are usually too high: 11 moved by a mean of 12% (39% at worst), mostly downwards. The RPA, at r²SCAN's structures, differed from 113 full shells' barriers by a mean of 4%, and VASP's r²SCAN from 14 barriers by 1%. In cells four times as large, 9 barriers at charge +1 moved by a mean of 1.4%, and 3 other saddles weren't found again. Real films have rarer and deeper traps, and other defects, than a few small cells do.", "film_alone": {"atoms_in_a_cell": {"Si": 27, "C": 18, "O": 45, "H": 54}, "density_g_per_cm3": 1.6, "r²SCAN_permittivity_at_Γ_as_a_median_of_three_cells": {"static": 3.08, "optical": 2.09}, "gap_at_Γ_eV": {"r²SCAN": 6.3, "r²SCAN+rVV10": 6.16, "PBEsol": 5.66, "HSE06": 7.13, "DD-PBE0": 9.95}}, "definitions": "A cell's barrier is the highest top on the lowest chain of hops found that takes the guest from its lowest site to a site at least 10 Å away, and counts from the lowest site. The search, in r²SCAN, pulled the guest from the low sites in many directions, ran elastic bands between some of them, converged the saddles that mattered, and relaxed to both sides of each. The other methods were run only at the first site and r²SCAN's one or two highest tops, so they can miss their own highest. It's that atom's own barrier, with no field and no other defect. The charge is the whole cell's, and the barrier has no correction for its images. The film's strain energy is that of its atoms as they stand, with the guest taken away, over the untouched film. Its lasting change compares the last site with the first, each emptied and relaxed. Two of the film's atoms count as bonded up to 0.33 Å over their covalent radii's sum, unless both are Si, Ge, B or P and they share two or more N, O or C neighbours. A bond is listed as broken or made only if their distance also changes by over 0.5 Å, and a metal's contacts with metals, Si or Ge aren't listed.", "this_charge's_mean_energy_over_the_stablest_at_mid-gap_eV": {"r²SCAN": 0.0, "HSE06": 0.0}, "mean_barrier_eV": {"r²SCAN": 0.89, "r²SCAN+rVV10": 0.92, "PBEsol": 0.87, "HSE06": 0.81, "DD-PBE0": 0.85}, "methods_spread_percent_of_r²SCAN's": 12, "methods_agree_on_the_cells'_order": true, "rates": {"about": "log₁₀ of the rate a second of such a move, from each method's mean barrier, with an assumed prefactor of 10¹³ a second, no field, and the film and the charge unchanged. An error of 0.2 eV is 1.5 powers of ten at 400 °C.", "100 °C": {"r²SCAN": 1.0, "r²SCAN+rVV10": 0.6, "PBEsol": 1.2, "HSE06": 2.1, "DD-PBE0": 1.5, "r²SCAN's_slowest_and_fastest_cells": [-1.3, 3.6]}, "400 °C": {"r²SCAN": 6.3, "r²SCAN+rVV10": 6.1, "PBEsol": 6.5, "HSE06": 6.9, "DD-PBE0": 6.6, "r²SCAN's_slowest_and_fastest_cells": [5.1, 7.8]}}, "by_cell": {"cell 1": {"search": "277 pulls and 10 bands met 139 sites and 40 converged saddles, in 11,490 force calls, of which the last 3,917 gained little or nothing.", "barrier_eV": {"r²SCAN": 0.7, "r²SCAN+rVV10": 0.71, "PBEsol": 0.67, "HSE06": 0.7, "DD-PBE0": 0.75}, "r²SCAN": {"lowest_site": {"film's_bonds_changed": "none", "neighbours_Å": "O 2.04, O 2.06, O 2.09, O 2.09", "guest's_Bader_charge_e": 0.75, "cell's_moment_μB": 1.0, "guest's_Hirshfeld_moment_μB": 0.94, "highest_filled_level": {"over_the_film's_valence_edge_eV": 2.6, "share_on_the_guest": 0.92}, "lowest_empty_level": {"over_the_film's_valence_edge_eV": 4.59, "share_on_the_guest": 0.85}, "film's_strain_energy_eV": 0.7, "atoms_within_3.6_Å_of_the_guest_xyz": "O -1.45 0.53 1.34; O -0.07 0.85 -1.87; O 0.78 -0.39 1.90; O 0.82 -1.41 -1.31; Si -0.54 0.22 2.68; Si 0.54 -0.50 -2.65; H 1.22 2.60 0.89; Si 2.07 -1.42 1.86; O 1.60 -2.63 0.88; Si 1.48 -2.84 -0.72; H -3.14 -0.77 -0.65; Si -3.03 0.95 1.05; H -2.93 0.82 -1.40; Si -0.33 2.40 -2.37; O 3.27 -0.61 1.13; C -3.45 0.28 -0.61"}, "highest_top": {"distance_from_the_lowest_site_Å": 9.9, "film's_bonds_changed_since_then": "none", "neighbours_Å": "O 1.95, O 1.98, H 2.07, H 2.08", "guest's_Bader_charge_e": 0.74, "cell's_moment_μB": 1.0, "guest's_Hirshfeld_moment_μB": 0.95, "highest_filled_level": {"over_the_film's_valence_edge_eV": 1.49, "share_on_the_guest": 0.9}, "lowest_empty_level": {"over_the_film's_valence_edge_eV": 3.12, "share_on_the_guest": 0.87}, "film's_strain_energy_eV": 0.52, "atoms_within_3.6_Å_of_the_guest_xyz": "O 0.04 -0.77 -1.79; O 0.58 1.89 0.06; H -1.57 0.27 1.32; H 0.90 -0.32 1.85; C 1.81 0.30 1.98; Si 1.65 2.04 1.34; C -2.15 1.16 1.64; Si -0.23 2.73 -1.15; Si -0.59 0.31 -2.93; Si 0.72 -2.32 -1.80; O -0.03 1.77 -2.46; H 2.37 -1.90 0.00; H 2.64 -0.23 1.50; H -1.50 1.83 2.21; O -1.78 2.76 -0.71; O -0.33 -3.23 -0.98; C 2.38 -2.23 -1.04; Si -2.92 2.01 0.18"}, "hops": [{"top_eV": 0.64, "neighbours_at_the_top_Å": "O 2.01, H 2.06, O 2.07, O 2.17, O 2.33", "next_site_eV": 0.36, "neighbours_there_Å": "O 2.02, O 2.02, O 2.04, O 2.22", "guest_moves_Å": 4.4, "film's_largest_move_Å": 0.7, "lesser_sites_passed": 5}, {"top_eV": 0.6, "neighbours_at_the_top_Å": "O 2.02, H 2.05, O 2.05, O 2.28", "next_site_eV": 0.37, "neighbours_there_Å": "H 1.72, O 2.00, O 2.06", "guest_moves_Å": 1.5, "film's_largest_move_Å": 1.2, "lesser_sites_passed": 1}, {"top_eV": 0.63, "neighbours_at_the_top_Å": "H 1.91, H 2.00, O 2.02, O 2.12, O 2.32", "next_site_eV": 0.29, "neighbours_there_Å": "O 1.92, O 2.02, O 2.06", "guest_moves_Å": 2.8, "film's_largest_move_Å": 1.5, "lesser_sites_passed": 3}, {"top_eV": 0.53, "neighbours_at_the_top_Å": "O 2.03, O 2.08, O 2.21, O 2.39", "next_site_eV": 0.23, "neighbours_there_Å": "O 2.01, O 2.01, O 2.13", "guest_moves_Å": 3.1, "film's_largest_move_Å": 1.1, "lesser_sites_passed": 3}, {"top_eV": 0.63, "neighbours_at_the_top_Å": "H 1.78, O 2.04, O 2.06", "next_site_eV": 0.43, "neighbours_there_Å": "H 1.69, O 1.99, O 2.08", "guest_moves_Å": 2.2, "film's_largest_move_Å": 0.7, "lesser_sites_passed": 1}, {"top_eV": 0.7, "neighbours_at_the_top_Å": "O 1.95, O 1.98, H 2.07, H 2.08", "next_site_eV": 0.44, "neighbours_there_Å": "H 1.76, H 1.91, O 2.01, O 2.04", "guest_moves_Å": 1.9, "film's_largest_move_Å": 1.0}], "film's_bonds_changed_at_the_end": "none", "lasting_change_in_the_film_eV": 0.0}}, "cell 2": {"search": "169 pulls and 8 bands met 107 sites and 18 converged saddles, in 6,563 force calls, of which the last 4,419 gained little or nothing.", "barrier_eV": {"r²SCAN": 0.97, "r²SCAN+rVV10": 1.04, "PBEsol": 0.87, "HSE06": 0.84, "DD-PBE0": 0.96}, "r²SCAN": {"lowest_site": {"film's_bonds_changed": "none", "neighbours_Å": "O 2.06, O 2.09, O 2.13, O 2.17", "guest's_Bader_charge_e": 0.76, "cell's_moment_μB": 1.0, "guest's_Hirshfeld_moment_μB": 0.94, "highest_filled_level": {"over_the_film's_valence_edge_eV": 2.58, "share_on_the_guest": 0.91}, "lowest_empty_level": {"over_the_film's_valence_edge_eV": 4.64, "share_on_the_guest": 0.86}, "film's_strain_energy_eV": 0.64, "atoms_within_3.6_Å_of_the_guest_xyz": "O 1.35 0.75 -1.36; O -1.65 1.24 -0.28; O -0.68 -0.70 1.89; O 1.04 -1.84 0.46; Si 0.71 -1.57 2.06; O -0.18 2.48 1.49; Si -1.73 2.18 1.10; O -0.63 -2.61 -1.43; O -0.27 -0.50 -2.99; O 2.85 0.91 0.80; Si 0.82 -2.94 -0.76; Si 2.67 1.54 -0.68; Si 1.11 0.31 -2.94; O -2.55 -0.80 -1.70; Si -2.98 0.61 -1.07; Si -1.36 -1.59 -2.49; O 1.87 -0.64 2.68; Si -1.96 -0.20 2.84; O -2.42 1.23 2.23"}, "highest_top": {"distance_from_the_lowest_site_Å": 7.9, "film's_bonds_changed_since_then": "none", "neighbours_Å": "H 1.72, H 1.78, O 1.88", "guest's_Bader_charge_e": 0.72, "cell's_moment_μB": 1.0, "guest's_Hirshfeld_moment_μB": 0.94, "highest_filled_level": {"over_the_film's_valence_edge_eV": 0.88, "share_on_the_guest": 0.9}, "lowest_empty_level": {"over_the_film's_valence_edge_eV": 2.06, "share_on_the_guest": 0.85}, "film's_strain_energy_eV": 0.74, "atoms_within_3.6_Å_of_the_guest_xyz": "H 0.34 1.08 1.30; H 1.16 1.26 -0.47; O -0.37 -1.76 -0.55; C 0.91 1.71 0.54; H 0.36 2.63 0.36; H 1.62 -1.37 1.92; Si -0.99 -1.65 -2.13; Si 0.22 -2.89 0.56; O -2.16 -0.54 -1.98; O 0.24 -1.01 -2.96; C 1.76 -2.28 1.33; H -1.23 1.55 2.60; H 2.55 -2.10 0.60; H -0.57 -0.90 3.21; H 2.03 -2.21 -1.74; Si 2.58 1.95 1.38"}, "hops": [{"top_eV": 0.82, "top_is": "the highest point of a pull or a band, as no saddle converged", "neighbours_at_the_top_Å": "O 2.01, O 2.06, O 2.20, O 2.32", "next_site_eV": 0.22, "neighbours_there_Å": "O 2.03, O 2.03, O 2.08, O 2.10", "guest_moves_Å": 1.6, "film's_largest_move_Å": 1.9}, {"top_eV": 0.72, "neighbours_at_the_top_Å": "H 1.72, O 2.02, O 2.04", "next_site_eV": 0.35, "neighbours_there_Å": "H 1.80, O 1.99, O 2.01, O 2.08", "guest_moves_Å": 3.3, "film's_largest_move_Å": 2.0, "lesser_sites_passed": 3}, {"top_eV": 0.97, "neighbours_at_the_top_Å": "H 1.72, H 1.78, O 1.88", "next_site_eV": 0.7, "neighbours_there_Å": "H 1.84, H 2.02, O 2.05, O 2.11", "guest_moves_Å": 4.1, "film's_largest_move_Å": 0.8, "lesser_sites_passed": 2}, {"top_eV": 0.8, "neighbours_at_the_top_Å": "H 1.82, O 2.04, O 2.21", "next_site_eV": 0.51, "neighbours_there_Å": "H 1.79, H 1.88, O 2.02, O 2.08", "guest_moves_Å": 2.2, "film's_largest_move_Å": 1.6, "lesser_sites_passed": 3}], "film's_bonds_changed_at_the_end": "none", "lasting_change_in_the_film_eV": 0.0}}, "cell 3": {"search": "150 pulls and 9 bands met 106 sites and 21 converged saddles, in 6,396 force calls, of which the last 4,223 gained little or nothing.", "barrier_eV": {"r²SCAN": 0.83, "r²SCAN+rVV10": 0.8, "PBEsol": 0.85, "HSE06": 0.79, "DD-PBE0": 0.76}, "r²SCAN": {"lowest_site": {"film's_bonds_changed": "none", "neighbours_Å": "O 2.02, O 2.06, O 2.08, O 2.14", "guest's_Bader_charge_e": 0.73, "cell's_moment_μB": 1.0, "guest's_Hirshfeld_moment_μB": 0.93, "highest_filled_level": {"over_the_film's_valence_edge_eV": 2.11, "share_on_the_guest": 0.91}, "lowest_empty_level": {"over_the_film's_valence_edge_eV": 4.4, "share_on_the_guest": 0.84}, "film's_strain_energy_eV": 0.65, "atoms_within_3.6_Å_of_the_guest_xyz": "O -0.08 -0.66 -1.90; O 1.46 1.46 -0.05; O -1.31 -1.09 1.18; O 0.30 0.64 2.02; Si 1.79 1.18 1.54; Si -0.68 -0.55 2.62; H -2.07 1.45 -1.25; Si -1.71 -0.74 -2.24; O -2.40 -1.66 -1.09; H -0.87 3.02 0.39; Si 2.16 1.74 -1.53; Si 1.34 -0.84 -2.78; Si -2.28 -2.22 0.43; O 2.37 0.26 -2.16; H 2.90 -0.97 1.22; C -2.33 0.98 -2.20; C 3.12 -0.04 1.75; O 1.01 2.51 -2.37"}, "highest_top": {"distance_from_the_lowest_site_Å": 9.9, "film's_bonds_changed_since_then": "none", "neighbours_Å": "O 2.01, O 2.05, O 2.12", "guest's_Bader_charge_e": 0.76, "cell's_moment_μB": 1.0, "guest's_Hirshfeld_moment_μB": 0.95, "highest_filled_level": {"over_the_film's_valence_edge_eV": 2.2, "share_on_the_guest": 0.9}, "lowest_empty_level": {"over_the_film's_valence_edge_eV": 3.52, "share_on_the_guest": 0.87}, "film's_strain_energy_eV": 0.63, "atoms_within_3.6_Å_of_the_guest_xyz": "O 0.76 -0.53 1.78; O 0.24 1.99 -0.45; O -1.86 -0.99 0.25; O -0.23 -2.18 -1.29; H 2.52 0.09 -1.04; Si -1.24 -2.49 -0.05; Si -1.26 2.26 -1.07; O -2.40 1.54 -0.16; Si 1.83 2.23 -0.02; O 1.89 1.81 1.55; Si -3.03 0.03 -0.34; Si 1.55 0.68 2.63; O -0.36 -2.86 1.26; Si 0.64 -2.12 2.27; O -1.30 1.53 -2.52; C 2.84 1.14 -1.10"}, "hops": [{"top_eV": 0.71, "neighbours_at_the_top_Å": "O 2.00, O 2.04, O 2.37", "next_site_eV": 0.12, "neighbours_there_Å": "O 2.00, O 2.04, O 2.20", "guest_moves_Å": 2.2, "film's_largest_move_Å": 0.7}, {"top_eV": 0.47, "neighbours_at_the_top_Å": "H 1.74, O 2.06, O 2.10, O 2.32", "next_site_eV": 0.28, "neighbours_there_Å": "O 2.02, O 2.06, O 2.07", "guest_moves_Å": 1.9, "film's_largest_move_Å": 2.0, "lesser_sites_passed": 3}, {"top_eV": 0.66, "neighbours_at_the_top_Å": "O 1.98, O 2.02", "next_site_eV": 0.12, "neighbours_there_Å": "H 1.83, O 2.02, O 2.04, O 2.11", "guest_moves_Å": 3.2, "film's_largest_move_Å": 1.4, "lesser_sites_passed": 3}, {"top_eV": 0.63, "neighbours_at_the_top_Å": "H 1.78, O 1.97, H 2.11, O 2.35", "next_site_eV": 0.21, "neighbours_there_Å": "H 1.84, H 1.97, O 2.00, O 2.03", "guest_moves_Å": 3.9, "film's_largest_move_Å": 1.6, "lesser_sites_passed": 4}, {"top_eV": 0.51, "top_is": "the highest point of a pull or a band, as no saddle converged", "neighbours_at_the_top_Å": "O 1.99, O 2.03, O 2.21", "next_site_eV": 0.36, "neighbours_there_Å": "O 1.98, O 2.06, O 2.12, O 2.26", "guest_moves_Å": 1.5, "film's_largest_move_Å": 1.4, "lesser_sites_passed": 1}, {"top_eV": 0.83, "neighbours_at_the_top_Å": "O 2.01, O 2.05, O 2.12", "next_site_eV": 0.52, "neighbours_there_Å": "O 2.00, O 2.04, O 2.11", "guest_moves_Å": 1.7, "film's_largest_move_Å": 0.7}], "film's_bonds_changed_at_the_end": "none", "lasting_change_in_the_film_eV": 0.06}}, "cell 4": {"search": "254 pulls and 5 bands met 160 sites and 22 converged saddles, in 10,581 force calls, of which the last 3,908 gained little or nothing.", "barrier_eV": {"r²SCAN": 1.06, "r²SCAN+rVV10": 1.1, "PBEsol": 1.08, "HSE06": 0.9, "DD-PBE0": 0.95}, "r²SCAN": {"lowest_site": {"film's_bonds_changed": "none", "neighbours_Å": "O 1.98, O 2.01, O 2.13", "guest's_Bader_charge_e": 0.76, "cell's_moment_μB": 1.0, "guest's_Hirshfeld_moment_μB": 0.96, "highest_filled_level": {"over_the_film's_valence_edge_eV": 2.21, "share_on_the_guest": 0.9}, "lowest_empty_level": {"over_the_film's_valence_edge_eV": 4.1, "share_on_the_guest": 0.86}, "film's_strain_energy_eV": 0.71, "atoms_within_3.6_Å_of_the_guest_xyz": "O -0.76 0.34 1.79; O 1.08 -1.09 -1.30; O -0.16 1.72 -1.24; H 2.04 1.37 0.77; O 0.78 -2.29 0.93; Si 1.85 -2.12 -0.26; Si 0.37 1.25 2.65; C 2.03 1.18 1.85; Si -1.00 1.23 -2.59; Si 0.43 -1.42 -2.80; H 2.48 0.20 2.02; Si -2.37 0.01 2.19; O -0.22 -0.01 -3.26; O -2.46 0.78 -2.13; O -2.28 -2.51 -0.58; Si 0.48 3.27 -1.08; O 3.21 -1.43 0.28; H -3.27 1.28 0.28; O -2.64 -1.53 1.80"}, "highest_top": {"distance_from_the_lowest_site_Å": 7.2, "film's_bonds_changed_since_then": "none", "neighbours_Å": "O 2.03, O 2.09", "guest's_Bader_charge_e": 0.79, "cell's_moment_μB": 1.0, "guest's_Hirshfeld_moment_μB": 0.97, "highest_filled_level": {"over_the_film's_valence_edge_eV": 2.03, "share_on_the_guest": 0.92}, "lowest_empty_level": {"over_the_film's_valence_edge_eV": 3.48, "share_on_the_guest": 0.57}, "film's_strain_energy_eV": 0.54, "atoms_within_3.6_Å_of_the_guest_xyz": "O 0.73 0.27 1.87; O -1.37 1.27 0.94; Si -0.12 1.71 1.95; O 2.13 1.42 -0.61; H -1.99 -1.58 1.02; O -0.48 -2.63 -1.69; O 0.77 2.83 1.20; O 0.63 -3.16 0.63; Si 1.36 -0.83 2.96; O -0.87 2.63 -2.04; Si 1.81 2.93 -0.03; Si -2.91 1.92 0.71; C -2.04 -2.58 1.45"}, "hops": [{"top_eV": 0.87, "neighbours_at_the_top_Å": "H 1.78, H 1.81, O 2.03, O 2.13", "next_site_eV": 0.53, "neighbours_there_Å": "H 1.78, O 1.99, H 2.05, O 2.10", "guest_moves_Å": 4.5, "film's_largest_move_Å": 0.7, "lesser_sites_passed": 5}, {"top_eV": 0.87, "neighbours_at_the_top_Å": "H 1.79, H 1.93, O 2.12, O 2.17", "next_site_eV": 0.61, "neighbours_there_Å": "H 1.76, H 1.86, O 1.99, O 2.09", "guest_moves_Å": 3.2, "film's_largest_move_Å": 0.8, "lesser_sites_passed": 3}, {"top_eV": 1.04, "neighbours_at_the_top_Å": "H 1.83, H 1.86, H 2.15, O 2.16", "next_site_eV": 0.61, "neighbours_there_Å": "O 2.04, O 2.06, O 2.08", "guest_moves_Å": 2.9, "film's_largest_move_Å": 1.8, "lesser_sites_passed": 2}, {"top_eV": 1.06, "neighbours_at_the_top_Å": "O 2.03, O 2.09", "next_site_eV": 0.58, "neighbours_there_Å": "O 2.04, O 2.04, O 2.04", "guest_moves_Å": 2.5, "film's_largest_move_Å": 1.2}, {"top_eV": 0.87, "top_is": "the highest point of a pull or a band, as no saddle converged", "neighbours_at_the_top_Å": "O 1.95, O 1.96", "next_site_eV": 0.17, "neighbours_there_Å": "O 1.95, O 2.00, O 2.16", "guest_moves_Å": 3.3, "film's_largest_move_Å": 1.8, "lesser_sites_passed": 1}, {"top_eV": 0.87, "neighbours_at_the_top_Å": "H 1.78, H 1.98, O 2.05, O 2.19", "next_site_eV": 0.81, "neighbours_there_Å": "H 1.84, H 1.89, O 2.06, O 2.07", "guest_moves_Å": 2.0, "film's_largest_move_Å": 0.7}], "film's_bonds_changed_at_the_end": "none", "lasting_change_in_the_film_eV": 0.0}}}, "run_times": ["further relaxations at one charge, in r²SCAN at the searches' cutoff, in our DFT code, 4 runs (145 atoms): 1,264 to 2,792 s each on 16 vCPUs (AMD EPYC, Intel Xeon).", "a stretch of the search for hops, in r²SCAN at the searches' cutoff, in our DFT code, 5 runs (145 atoms): 1,410 to 2,928 s each on one H100.", "bands that could complete a lower chain, in r²SCAN at the searches' cutoff, in our DFT code, 3 runs (145 atoms): 68 to 92 s each on one H100.", "single points in r²SCAN, with the search for lower states, in our DFT code, 13 runs (144 to 145 atoms): 70 to 1,926 s each on 8 vCPUs (AMD EPYC, AMD EPYC 9755, Intel Xeon).", "single points in r²SCAN, then r²SCAN+rVV10, then PBEsol, with the search for lower states, in our DFT code, 12 runs (145 atoms): 150 to 613 s each on 8 vCPUs (AMD EPYC, AMD EPYC 9755, Intel Xeon).", "single points in HSE06, then DD-PBE0, with the search for lower states, in our DFT code, 7 runs (145 atoms): 28 to 47 s each on one H100.", "relaxations of the film with the guest taken out, in r²SCAN at the searches' cutoff, in our DFT code, 4 runs (144 atoms): 128 to 1,037 s each on 4 vCPUs (AMD EPYC, AMD EPYC 9755, Intel Xeon).", "single points in HSE06, then DD-PBE0, with the search for lower states, in our DFT code, 5 runs (145 atoms): 454 to 1,879 s each on 16 vCPUs (AMD EPYC, Intel Xeon)."]}